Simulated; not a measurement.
{"conductor": "Ir (fcc)", "grain_boundary": "asymmetric 27.8° boundary (2 -8 7)/(-10 4 1) (Σ13)", "series": ["Asymmetric high-angle grain boundaries in Ir (fcc)", "The asymmetric 27.8° boundary (2 -8 7)/(-10 4 1) (Σ13) in cubic conductors"], "method_of_the_energies": "Plane-wave PAW DFT in our DFT code, at 0 K, without vibrations or spin–orbit coupling. The periodic cell has 170 atoms, and two boundaries about 15 Å apart, which an inversion makes alike. r²SCAN relaxed its atoms (to 0.015 eV/Å, on a coarser mesh, and without the program's test for saddles) and its third vector. The energies are single points on a mesh of 24 k-points in the whole zone, in a single layer along the normal, with a Gaussian smearing of 0.15 eV extrapolated to none, and with the search for lower electronic states on. Those in PBEsol and RPBE are on r²SCAN's structures, scaled evenly to each method's own bulk volume. The plane waves fade out smoothly around 570 eV in r²SCAN, 450 eV in PBEsol and 450 eV in RPBE. The boundary's energy is the excess over the perfect crystal, on the same k-points in the plane, so that much of their error cancels.", "method_of_the_resistance": "Landauer transmission at zero bias between two semi-infinite perfect crystals, from plane-wave PAW DFT in our DFT code, in r²SCAN, PBEsol, LAK (the meta-GGA of Lebeda, Aschebrock and Kümmel) and PBEsol+SOC (with spin–orbit coupling), all on one structure. The junction's potential comes from a slab of 253 atoms, with about 15 Å or more of each crystal, k-points that span 38 Å or more, a Gaussian smearing of 0.1 eV and no search for lower electronic states. Each crystal's potential comes from a bulk run of its own. The plane waves fade out smoothly around 570 eV in r²SCAN, 330 eV in PBEsol, 570 eV in LAK and 330 eV in PBEsol+SOC. The conductance per area, G, is averaged over the electrons' energies at 300 K, with the atoms at rest, and is summed over 72 inequivalent k-points in r²SCAN, on a fixed mesh of 14×10. With G₁ and G₂ the perfect crystals' ballistic conductances, the specific resistance is 1/G − (1/G₁ + 1/G₂)/2, a formula that takes the arriving electrons' directions to be randomised. 1 fΩ m² is 10⁻¹⁵ Ω m². The junction is one boundary of the periodic cell, cut midway to the next on each side, and not relaxed again. The program's second, refined self-consistent run was left out.", "structure_found_by": "Learned potentials only proposed the structures. 2 independent searches, and one more from their best, made 2,682 trials on the learned NEP89 and PET-MAD-XS, many with annealing, that varied the grains' slide and the boundary's number of atoms. The learned PET-MAD ranked the best. r²SCAN relaxed 5 candidates, and this is the lowest that ended soundly, as the relaxation's mesh ranked them. No larger repeat was tried, and the search kept the boundary to a layer about 10 Å thick.", "tests": "These tests began from our usual meshes, which have a single layer of k-points along the normal. We tested one randomly drawn high-angle boundary in each of nine conductors, in r²SCAN. Grains about 1.7 times as thick changed the energy by at most 3%. Outside MoSi2, they changed the resistance by 4% in Cu and by under 2% in the rest. In six, 18 Å of each crystal in place of 11, and a finer sum over k-points, each changed the resistance by under 1%. MoSi2's changed by 7% with a longer slab and by 2% with a finer sum. Searches twice as long, from other seeds, changed the energy by at most 1.9% for eight boundaries in elemental metals and eight in compounds, but two of their resistances by 5 and 9%. For one boundary each in CoAl, RhAl, IrAl, NiSi and NiSi2, 22 Å of each crystal in place of 15 changed the resistance by at most 0.4%, though a crystal's potential had strayed by up to 0.5 eV. On 15 ordered grain boundaries in 11 conductors, 25 Å of each crystal in the slab changed the resistance by at most 0.5%. As a second code, SIESTA with TBtrans repeated 21 of our smaller general boundaries and faults in PBEsol, on the same structures and by the same formula. Of those, 9 had guests, and all were drawn at random. Our DFT code's whole resistance differed from SIESTA's by a median 0.9%, and by at most 19%.", "lab_check": "This method missed its lab check. As a share of what measured polycrystals show for each boundary crossed, which is itself uncertain by up to twofold, the median resistance of three to five clean general boundaries was about 110% in Al, 30% in Cu and 30% in Ni. Against less certain measurements it was about 110% in Ag, 50% in Au and 90% in Mo. In Zn the search gave too few boundaries to compare. Earlier studies by this method missed too, as real boundaries in bulk metals resisted more than the calculated ones. These energies haven't been compared with measurements.", "geometry": {"chosen": "At random, from the boundaries with unlike planes on the two sides that fit a small periodic cell, are turned by over 15° and lie over 10° from a symmetric one, leaving out those near Σ3 to Σ11. It stands for a general boundary, but isn't a draw from a real film's.", "lower grain": {"plane": "(2 -8 7)", "along_x": "[3 -1 -2]"}, "upper grain": {"plane": "(-10 4 1)", "along_x": "[-1 -3 2]"}, "disorientation_deg": 27.8, "that_smallest_equivalent_rotation's_axis_from_the_boundary's_normal_deg": 46, "sigma": 13, "largest_strain_of_either_grain_in_the_plane_percent": 0.0, "r²SCAN_lattice_constants_A": [3.845, 3.845, 3.845]}, "energy_J_m2": {"r²SCAN": 1.68, "PBEsol": 1.83, "RPBE": 1.53}, "resistance": {"r²SCAN": {"specific_resistance_fOhm_m2": 0.549, "conductance_per_fOhm_m2": 0.9573, "perfect_crystal's_ballistic_conductance_per_fOhm_m2": {"lower grain": 2.0, "upper grain": 2.04}, "percent_of_channels_reflected": {"lower grain": 52.1, "upper grain": 53.1}, "percent_that_must_reflect_for_want_of_a_channel_at_the_same_wavevector_of_this_cell": {"lower grain": 2.0, "upper grain": 4.0}, "change_in_the_resistance_on_every_other_k_point_percent": -0.8}, "PBEsol": {"specific_resistance_fOhm_m2": 0.539, "conductance_per_fOhm_m2": 0.9699, "perfect_crystal's_ballistic_conductance_per_fOhm_m2": {"lower grain": 2.01, "upper grain": 2.05}, "percent_of_channels_reflected": {"lower grain": 51.8, "upper grain": 52.8}, "percent_that_must_reflect_for_want_of_a_channel_at_the_same_wavevector_of_this_cell": {"lower grain": 3.0, "upper grain": 5.0}, "change_in_the_resistance_on_every_other_k_point_percent": -1.2}, "LAK": {"specific_resistance_fOhm_m2": 0.573, "conductance_per_fOhm_m2": 0.9288, "perfect_crystal's_ballistic_conductance_per_fOhm_m2": {"lower grain": 1.96, "upper grain": 2.01}, "percent_of_channels_reflected": {"lower grain": 52.7, "upper grain": 53.8}, "percent_that_must_reflect_for_want_of_a_channel_at_the_same_wavevector_of_this_cell": {"lower grain": 2.0, "upper grain": 4.0}, "change_in_the_resistance_on_every_other_k_point_percent": -0.3}, "PBEsol+SOC": {"specific_resistance_fOhm_m2": 0.57, "conductance_per_fOhm_m2": 0.9196, "perfect_crystal's_ballistic_conductance_per_fOhm_m2": {"lower grain": 1.91, "upper grain": 1.95}, "percent_of_channels_reflected": {"lower grain": 52.0, "upper grain": 52.8}, "percent_that_must_reflect_for_want_of_a_channel_at_the_same_wavevector_of_this_cell": {"lower grain": 3.0, "upper grain": 5.0}, "change_in_the_resistance_on_every_other_k_point_percent": -0.5}}, "its_range_across_methods_as_percent_of_their_mean": 6.1, "resistivity_that_one_such_boundary_across_a_line_every_10_nm_would_add_uOhm_cm": {"r²SCAN": 5.49, "PBEsol": 5.39, "LAK": 5.73, "PBEsol+SOC": 5.7}, "resistance_over_that_of_a_wall_that_scatters_every_electron_at_random": {"r²SCAN": 1.1, "PBEsol": 1.1, "LAK": 1.1, "PBEsol+SOC": 1.1}, "copper_by_the_same_methods": {"of": "the same boundary", "specific_resistance_fOhm_m2": {"r²SCAN": 0.178, "PBEsol": 0.178, "LAK": 0.182}, "this_one's_over_that": {"r²SCAN": 3.1, "PBEsol": 3.0, "LAK": 3.1}}, "another_form_of_this_boundary": {"about": "In r²SCAN, the next form, as the relaxation's mesh ranked them.", "energy_J_m2": 1.71, "specific_resistance_fOhm_m2": 0.54}, "the_boundary": {"about": "In r²SCAN, against the perfect crystal with as many atoms. An atom is disturbed if its dozen or so nearest neighbours lie, as a root mean square, over 0.27 Å from their places on either side.", "repeat's_area_A2": 80.0, "excess_volume_A3_per_A2": 0.32, "disturbed_atoms_per_nm2": 32.5, "thickness_of_their_layer_A": 5.2, "change_in_pairs_within_3.28_A_per_nm2": {"Ir–Ir": -21.3}, "shortest_distances_A": {"Ir–Ir": {"here": 2.44, "in_the_bulk": 2.72}}, "roomiest_hole's_distance_to_its_atoms_A": {"here": 2.19, "in_the_bulk": 1.92}}, "structure": {"repeat_in_the_plane_A": [[7.1933, 0.0, 0.0], [-3.0828, 11.1153, 0.0]], "lower_crystal": {"fills_the_heights_below_A": 0.0, "vectors_A": [[7.1933, 0.0, 0.0], [-3.0828, 11.1153, 0.0], [1.5414, -2.2326, 0.1777]], "atoms_A": [["Ir", 2.826, 1.116, -0.089]]}, "atoms_between_A": [["Ir", 1.29, 10.001, 0.069], ["Ir", 2.833, 7.769, 0.264], ["Ir", 4.37, 5.536, 0.418], ["Ir", 5.915, 3.308, 0.629], ["Ir", 0.249, 1.072, 0.781], ["Ir", -1.283, 9.944, 0.958], ["Ir", 0.276, 7.721, 1.176], ["Ir", 1.802, 5.49, 1.326], ["Ir", 3.351, 3.251, 1.49], ["Ir", 4.889, 1.037, 1.691], ["Ir", 3.334, 9.911, 1.869], ["Ir", 4.896, 7.662, 2.052], ["Ir", -0.78, 5.447, 2.243], ["Ir", 0.78, 3.21, 2.404], ["Ir", 2.304, 0.968, 2.566], ["Ir", 0.754, 9.87, 2.726], ["Ir", 2.336, 7.614, 2.932], ["Ir", 3.852, 5.392, 3.078], ["Ir", 5.42, 3.184, 3.352], ["Ir", -0.255, 0.929, 3.421], ["Ir", -1.804, 9.79, 3.624], ["Ir", -0.239, 7.569, 3.849], ["Ir", 1.25, 5.351, 3.999], ["Ir", 2.84, 3.087, 4.172], ["Ir", 4.328, 0.879, 4.325], ["Ir", 2.783, 9.728, 4.498], ["Ir", 4.397, 7.532, 4.78], ["Ir", -1.26, 5.34, 4.96], ["Ir", 0.314, 3.068, 5.075], ["Ir", 1.827, 0.846, 5.237], ["Ir", 0.215, 9.72, 5.374], ["Ir", 1.876, 7.522, 5.549], ["Ir", 3.274, 5.171, 5.619], ["Ir", 6.343, 0.748, 5.934], ["Ir", 5.018, 3.091, 6.086], ["Ir", -2.357, 9.787, 6.213], ["Ir", 2.482, 2.882, 6.885], ["Ir", -0.012, 6.705, 6.91], ["Ir", 2.167, 9.822, 7.144], ["Ir", 4.737, 6.093, 7.382], ["Ir", 0.023, 2.268, 7.634], ["Ir", -0.407, 9.228, 7.802], ["Ir", 2.084, 5.359, 7.913], ["Ir", 4.674, 1.347, 8.039], ["Ir", 4.202, 8.509, 8.327], ["Ir", -0.478, 4.672, 8.464], ["Ir", 2.074, 0.684, 8.472], ["Ir", 1.615, 7.812, 8.777], ["Ir", 4.14, 3.867, 8.814], ["Ir", 3.629, 11.075, 9.075], ["Ir", -0.958, 7.145, 9.349], ["Ir", 1.597, 3.236, 9.453], ["Ir", 1.071, 10.373, 9.619], ["Ir", 3.652, 6.397, 9.836], ["Ir", 6.201, 2.513, 10.014], ["Ir", -1.503, 9.696, 10.189], ["Ir", 1.084, 5.712, 10.402], ["Ir", 3.645, 1.776, 10.493], ["Ir", 3.14, 8.963, 10.724], ["Ir", 5.697, 5.006, 10.916], ["Ir", 1.083, 1.075, 11.029], ["Ir", 0.581, 8.237, 11.269], ["Ir", 3.147, 4.281, 11.429], ["Ir", 5.698, 0.343, 11.579], ["Ir", -2.018, 7.522, 11.783], ["Ir", 0.557, 3.563, 11.947], ["Ir", 0.037, 10.756, 12.108], ["Ir", 2.613, 6.804, 12.32], ["Ir", 5.175, 2.85, 12.482], ["Ir", -2.523, 10.044, 12.674], ["Ir", 0.042, 6.095, 12.872], ["Ir", 2.621, 2.147, 13.018], ["Ir", 2.106, 9.329, 13.204], ["Ir", 4.674, 5.385, 13.384], ["Ir", 0.056, 1.441, 13.544], ["Ir", -0.463, 8.617, 13.731], ["Ir", 2.107, 4.664, 13.907], ["Ir", 4.682, 0.724, 14.071], ["Ir", 4.157, 7.906, 14.282], ["Ir", -0.47, 3.954, 14.443], ["Ir", 2.105, 0.009, 14.611], ["Ir", 1.585, 7.188, 14.804], ["Ir", 4.155, 3.239, 14.973], ["Ir", 3.644, 10.415, 15.151], ["Ir", -0.983, 6.481, 15.34]], "upper_crystal": {"fills_the_heights_above_A": 15.422, "vectors_A": [[-7.1933, 0.0, 0.0], [3.0828, -11.1153, 0.0], [2.569, -3.9426, 0.1777]], "atoms_A": [["Ir", 6.214, 6.476, 15.333]]}}, "run_times": ["r²SCAN relaxation of the bulk, in our DFT code (1 atoms): 6 s on 16 vCPUs (AMD EPYC).", "search for the boundary's low forms, on the learned potentials NEP89, PET-MAD-XS and PET-MAD, 3 runs: 1,857 to 1,886 s each on 32 vCPUs (AMD EPYC, Intel Xeon).", "r²SCAN relaxation of a form of the boundary, in our DFT code, 5 runs (166 to 180 atoms): 17 to 29 s each on one H100.", "r²SCAN single points of the grains' perfect crystals, in our DFT code, 2 runs (1 atoms): 11 to 13 s each on one H100.", "r²SCAN single point of the bicrystal, in our DFT code, 2 runs (170 to 180 atoms): 63 to 71 s each on one H100.", "PBEsol relaxation of the bulk, in our DFT code (1 atoms): 6 s on 16 vCPUs (AMD EPYC).", "PBEsol single point of the bicrystal, in our DFT code (170 atoms): 512 s on 32 vCPUs (Intel Xeon).", "PBEsol single points of the grains' perfect crystals, in our DFT code (1 atoms): 49 s on 16 vCPUs (Intel Xeon).", "RPBE relaxation of the bulk, in our DFT code (1 atoms): 9 s on 16 vCPUs (AMD EPYC).", "RPBE single point of the bicrystal, in our DFT code (170 atoms): 1,424 s on 32 vCPUs (Intel Xeon).", "RPBE single points of the grains' perfect crystals, in our DFT code (1 atoms): 34 s on 16 vCPUs (Intel Xeon 6975P-C).", "r²SCAN transmission in our DFT code, 2 runs (253 to 258 atoms): 243 to 301 s each on one H100.", "PBEsol transmission in our DFT code (253 atoms): 160 s on one H100.", "LAK transmission in our DFT code (253 atoms): 257 s on one H100.", "PBEsol+SOC transmission in our DFT code (253 atoms): 910 s on one H100."]}